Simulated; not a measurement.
{"formula": "LuVO4", "space_group": "I4_1/amd", "property": "point defect", "of": {"defect": "interstitial O"}, "method": {"name": "r²SCAN supercell at one k-point, searched from several starting structures in PBEsol, corrected for its size, and set against HSE06's band edges", "program": "VASP 6.6.1, with our DFT code for the band edges and the permittivity, and pydefect 0.10.1 for the correction", "known_error": "This sort of defect wasn't checked systematically, but donors' levels deeper than 0.1 eV were 0.4 eV from measured ones on average, and anion vacancies' 0.6 eV; formation energies were 0.5 eV off for Schottky and Frenkel pairs, nearly all in halides, and a like calculation of neutral oxygen vacancies was 0.8 eV off."}, "notes": ["Charges from +2 to −2 were calculated, in a supercell of 72 atoms whose images lie 9.9 Å apart. There, at one mean-value k-point, away from Γ, VASP relaxed 16 defect structures with PBEsol, and then, with r²SCAN, the best at each charge that the defect held. A relaxation stops, often at its first step in the second functional, once it is predicted to gain under 4 meV more in the first or 8 meV in the second, and that gain is counted. One that runs out of steps may have up to 50 meV left. The size correction (after Kumagai and Oba) uses a static permittivity of 9.4 to 16.0 by axis.", "O₂ is taken as no richer than at 1000 K and 1 bar, and all else is at 0 K.", "The remaining notes are on the crystal's structure and ground state.", "In our tests on thirteen oxides of pentavalent V, the gap in r²SCAN was from 13% narrower than the measured one to 30% wider, and more often wider."], "caution": "Some of these results are doubtful; see the notes after them.", "values": {"host_band_gap_eV": 4.48, "stable_charges": [2, 1, 0, -2], "transition_levels": [{"charges": "+2/+1", "above_valence_band_eV": 0.08, "below_conduction_band_eV": 4.4}, {"charges": "+1/0", "above_valence_band_eV": 1.07, "below_conduction_band_eV": 3.4}, {"charges": "0/-2", "above_valence_band_eV": 3.19, "below_conduction_band_eV": 1.29}], "formation_energy_with_fermi_level_at_valence_band_top_eV": {"+2": 1.42, "+1": 1.5, "0": 2.57, "-1": 5.89, "-2": 8.95}, "formation_energy_with_fermi_level_in_mid_gap_eV": 2.57, "growth_for_these_energies": {"favours_the_defect": "most", "chemical_potentials_from_elements_at_0_K_eV": {"O": -1.1}, "in_equilibrium_with": ["O₂ gas at 1000 K and 1 bar"]}, "opposite_growth": {"chemical_potentials_from_elements_at_0_K_eV": {"O": -3.14}, "in_equilibrium_with": ["solid LuVO₃ from the Materials Project"], "adds_to_formation_energy_eV": 2.04}, "unpaired_electrons": {"+2": 0, "+1": 1, "0": 0, "-2": 0}, "capture_of_a_carrier": {"charge_before": -2, "captures": "hole", "zero_phonon_line_eV": 3.06, "relaxation_energy_eV": 1.27, "mean_phonon_energy_meV": 46, "huang_rhys_factor": 27.7, "classical_barrier_to_nonradiative_capture_eV": 0.63, "emission_peak_if_radiative_eV": 1.79, "emission_width_at_300_K_eV": 0.67}}, "structure": {"origin_choice": 2, "cell": {"a": 7.016, "c": 6.215}, "sites": [["Lu", "4a", 0, 0.75, 0.125], ["V", "4b", 0, 0.25, 0.375], ["O", "16h", 0, 0.0631, 0.1996]], "relaxed_in": "r²SCAN", "starting_structure": "a measured one from the Crystallography Open Database"}, "ground_state": {"method": "r²SCAN", "program": "our DFT code", "energy_above_hull_meV_per_atom": 0, "magnetic_order": "none"}, "notes_on_the_results": {"notes": ["Aligned by the mean electrostatic potential, HSE06's valence-band top lies 0.68 eV below r²SCAN's, and its conduction-band bottom 0.51 eV above r²SCAN's, whose gap is 3.28 eV with the supercell's settings. Unless it is said below, a deep level stays put while those edges move, so its depth changes by that edge's shift.", "The level (0/−2) takes more than one electron at once (negative U), and there the charge −1 lies 0.13 eV higher.", "At a charge of −2, it has 2 V at 1.94 to 2.01 Å, 1 Lu at 2.30 Å and 2 O at 2.31 Å, and 2 O atoms have moved 0.7 to 0.8 Å away from it. At a charge of 0, it has 1 O at 1.52 Å. At a charge of +1, with one unpaired electron and 72% of the atoms' spin on two O, it has 1 O at 1.39 Å. At a charge of +2, it has 2 O at 1.48 to 1.51 Å.", "From its element at 0 K, whatever else that would form, it costs 1.10 eV less.", "At a charge of −2 the defect can capture a hole from the valence-band top, which frees 3.06 eV. The atoms then move, by 3.7 amu^½ Å in mass-weighted distance, and give 1.27 eV to phonons, so the emission peaks at 1.79 eV. Of that relaxation, 0.27 eV is the correction for the cell's size, mostly for the ions' polarisation beyond it. The motion and its forces are only those within the cell. By the forces that set off that motion, the phonons' mean energy is 46 meV, and so the Huang–Rhys factor is 28. That makes the band 0.57 eV wide at half its height in the cold, and 0.67 eV at 300 K. The two states' parabolas cross 0.63 eV up, which is the classical barrier to capture without light. Any error in HSE06's gap passes into these energies. This capture is at the level (−1/−2), 3.06 eV above the valence-band top and 1.42 eV below the conduction-band bottom. That isn't among the levels above, since the state at a charge of −1 misses being stable by 0.13 eV where it comes nearest. In that state, with one unpaired electron and 88% of the atoms' spin on two O, it has 1 V at 1.86 Å, 1 O at 2.01 Å and 1 Lu at 2.29 Å. Stiff modes rule the phonons' mean energy, so the Huang–Rhys factor is a lower bound. The hole is taken from its band's edge, though by this method it first traps itself in this crystal, by perhaps 0.29 eV, which would lower the zero-phonon line by as much. In our tests in GaN, this method's emission peaks were 0.15 to 0.9 eV too low.", "That near the valence-band top, and at so high a charge, (+2/+1) may not lie in the gap at all, given the error of the correction for the cell's size.", "The level (+2/+1) lies inside r²SCAN's own valence band, and would leave the gap if it moved with that edge to HSE06's. By this method, the last hole at a charge of +2 is bound hardly more deeply, if at all, than one that traps itself in the perfect crystal, which gains perhaps 0.29 eV with its self-interaction avoided. So it may belong or pass to the host, and that charge may not be stable. Each charge's spin was chosen in PBEsol, at a k-point that splits degenerate levels, so a higher one may be the true one. Only its likeliest places were calculated, so a lower one may have been missed. Only the nearest neighbours are listed, so longer bonds may be left out. In such a compound of V, HSE06's gap may be too wide as well as too narrow, and the levels' depths err with it. The edges' error also passes into the formation energies of charged states, and of those with a shallow or localised carrier."]}, "run_times": {"this_property": ["Our DFT code, r²SCAN single point (12 atoms, 4×4×4 k-mesh): 7 s on 4 vCPUs (AMD EPYC).", "Our DFT code, HSE06 single point (12 atoms, 32 k-points): 12 s on 16 vCPUs (AMD EPYC).", "Our DFT code, r²SCAN single point with band energies (12 atoms, 5×5×5 k-mesh, bands at 4 k-points): 6 s on 4 vCPUs (AMD EPYC).", "Our DFT code, r²SCAN DFPT Γ-point phonons, permittivity and Born charges with their ground state (12 atoms, 4×4×4 k-mesh, further k-points of its own for the field's response): 11 s on 16 vCPUs (AMD EPYC).", "pydefect, finite-size charge corrections, 17 runs: 2 to 4 s each on 4 vCPUs, summing to 39 s.", "Its runs, timed or not, include those on the perfect crystal, and any on an element, but not those behind its hull of competing phases."]}}